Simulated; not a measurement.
{"formula": "Ce3TiSb5", "space_group": "P6_3/mcm", "property": "optical response and colour of a metal", "method": {"name": "r²SCAN+rVV10", "program": "dft", "known_error": "In our tests on 21 metals, its reflectance near 633 nm missed the measured one by 4 percentage points in the median, but by 19 to 28 in copper, TiN and AuAl₂, and in an earlier test by 38 in VN."}, "notes": ["The spectrum is that of independent particles, without local fields or spin–orbit coupling. The free electrons' damping isn't calculated, but taken as 0.1 eV. The transitions between bands are smeared by 0.1 eV, and their lifetimes, which would smooth peaks and dips, are left out.", "A reflectance is a flat surface's at normal incidence, and the colour is that of its mirror reflection in daylight. They and ε are means over polarisations. The film is free-standing and has that mean ε, and the sunlight is AM1.5G. The sphere is far smaller than the wavelength, and a value for a range is a mean over photon energy.", "These are the figures of the magnetic order that is given, and can change much with that order. The plasma energy and colour can be far off if the moments are false. Correlation, which makes the electrons of a narrow f band heavier, is left out, so the real plasma energies are probably lower. r²SCAN+rVV10 misplaces the f levels of Ce, so the transitions from or to them are unreliable.", "The lowest plasmon is taken as the first energy at which ε₁ rises through zero with an ε₂ under 2, or under 5 if that zero is sharp. The strongest peak of energy loss can lie far higher. Over 8 eV ε₁ often grazes zero, so the plasmon can be many eV wide, and another zero could have counted. Its energy hasn't been tested against measurement.", "The remaining notes are on the crystal's structure and ground state.", "r²SCAN leaves the 4f electron of trivalent Ce at the Fermi level, which can make an insulator a metal. A partly filled 4f shell has several states in r²SCAN, and a calculation can end in one that is up to 0.1 eV per atom above the lowest.", "r²SCAN+rVV10 can give a metal moments that are too large, or that the real one lacks, and can choose the wrong order."], "caution": "The crystal's structure or ground state is in some doubt; see the notes after the results.", "values": {"unscreened_plasma_energy_of_free_electrons_eV": 2.77, "least_unscreened_plasma_energy_over_polarisations_eV": 1.76, "polarisation_of_plasmon_and_onset": "along c", "lowest_plasmon_eV": 15.01, "interband_onset_eV": null, "reflectance_percent": {"450 nm": 48, "550 nm": 49, "633 nm": 51, "650 nm": 51}, "permittivity_at_633_nm": {"ε1": 6.2, "ε2": 21}, "interband_ε2": {"0.5 eV": 36, "0.75 eV": 30, "1 eV": 20, "1.25 eV": 20, "1.5 eV": 22, "2 eV": 21, "3 eV": 13, "5 eV": 11}, "colour_CIELAB": {"L*": 76, "a*": 0, "b*": 2, "C*": 2}, "sunlight_absorbed_by_an_opaque_piece_percent": 49, "daylight_through_a_10_nm_film_percent": 24, "width_of_hyperbolic_range_eV": 0.0, "absorption_of_a_small_sphere_in_water_um2_per_um3": {"400 to 700 nm": 14, "700 to 1350 nm": 4.7}, "mean_interband_ε2_from_800_to_2500_nm": 24}, "structure": {"cell": {"a": 9.429, "c": 6.217}, "sites": [["Ce", "6g", 0.3833, 0, 0.25], ["Ti", "2b", 0, 0, 0], ["Sb", "4d", "1/3", "2/3", 0], ["Sb", "6g", 0.7479, 0, 0.25]], "relaxed_in": "r²SCAN+rVV10", "starting_structure": "a measured one from the Crystallography Open Database"}, "ground_state": {"method": "r²SCAN+rVV10", "program": "dft", "energy_above_hull_meV_per_atom": 0, "magnetic_order": "ferromagnetic", "kind_of_order_is_decided_in_this_method": false}, "notes_on_the_results": {"notes": ["The free electrons' plasma energy is 2.77 eV (1.8 across c and 4.1 along c). The plasmon is given for light polarised along c, where the crystal conducts best. That polarisation's ε₁ first rises through zero at 1.17 eV, but with an ε₂ of 22 that is too damped to count as a plasmon. The lowest zero that is sharp, or has little loss, is the plasmon at 15.01 eV.", "For light polarised along c, the ε₂ of the transitions between bands is already over 1 at 0.3 eV, the lowest energy that is looked at, so no onset is given. A clear window, in which it stays under 1 just above the plasmon, is looked for only where the plasmon lies under 5 eV.", "At 633 nm, depending on the polarisation, it reflects 50% across c and 54% along c, a contrast of 4 points.", "The absorption of a small sphere of it in water has no strong, clear peak between 0.5 and 5 eV, but rises to 49 μm² per μm³ by 5 eV. The sphere's plasmon needs ε₁ near −3.5 and a small ε₂.", "From 2.06 eV to 3.69 eV, ε₁ is negative for one polarisation and positive for another, and that is the widest of several such stretches. But to count as hyperbolic it has to be larger in size than ε₂ in both, and no such range is 0.05 eV wide. Within that stretch it comes nearest at 2.76 eV, where ε is 2.9 + 15i across c and −2.6 + 14i along c.", "The remaining notes are on the crystal's structure and ground state.", "The magnetic order is undecided, since the lowest states are too close to rank with confidence."]}, "run_times": {"this_property": ["r²SCAN+rVV10 single point with independent-particle optics (18 atoms, 288 k-points, 213 empty bands, k·p interpolation between the k-points, spin-polarised): 3.9 h on 16 vCPUs (AMD EPYC)."]}}